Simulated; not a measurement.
{"formula": "Y5In3", "space_group": "Cmmm", "property": "electric field gradients and quadrupole couplings", "method": {"name": "r²SCAN", "program": "dft", "known_error": "In our tests on 74 crystals, none a known magnet or with a U, 83 quadrupole couplings lay typically 10% from the measured ones, but small ones can be far off, and in four salts with nearly degenerate d orbitals Fe's Mössbauer splittings were mostly 1.6 to 3 times too large."}, "notes": ["The gradients are for atoms at rest. Vzz is the tensor's principal value of largest size. A coupling is the size of eQVzz/h, for the isotope's tabulated quadrupole moment Q (Stone, IAEA, INDC(NDS)-0833, 2021). A site's number counts its element's sites in the structure's order.", "Spin–orbit coupling is left out, which can move the gradients at and beside In. In our tests it moved some heavy elements' by next to nothing, and Bi's in Bi₂Se₃ by over half.", "The gradients are those of the magnetic state, whose order, uneven filling of the orbitals or slight distortion can give a site a gradient or an asymmetry that the structure's symmetry forbids. Where it makes a site's atoms differ, the largest is given. An NQR line leaves out the hyperfine field of that order, which would split it.", "The remaining notes are on the crystal's structure and ground state.", "r²SCAN can give a metal moments that are too large, or that the real one lacks, and can choose the wrong order."], "caution": "Some of these results are doubtful; see the notes after them.", "values": {"sites": {"Y1": {"Vzz_1e21_V_per_m2": -3.45, "asymmetry": 0.86}, "Y2": {"Vzz_1e21_V_per_m2": -1.99, "asymmetry": 0.85}, "Y3": {"Vzz_1e21_V_per_m2": -1.53, "asymmetry": 0.87}, "In1": {"Vzz_1e21_V_per_m2": -5.61, "asymmetry": 0.51, "Vzz_axis": "along c", "isotope": "115In", "quadrupole_coupling_size_MHz": 105, "highest_NQR_line_MHz": 17.1}, "In2": {"Vzz_1e21_V_per_m2": -5.7, "asymmetry": 0.42, "Vzz_axis": "along c", "isotope": "115In", "quadrupole_coupling_size_MHz": 106, "highest_NQR_line_MHz": 17.5}}}, "structure": {"cell": {"a": 7.79, "b": 11.011, "c": 5.286}, "sites": [["Y", "2a", 0, 0, 0], ["Y", "4e", 0.25, 0.25, 0], ["Y", "4h", 0.2819, 0, 0.5], ["In", "2b", 0.5, 0, 0], ["In", "4j", 0, 0.2118, 0.5]], "relaxed_in": "r²SCAN", "starting_structure": "a calculated one from the Alexandria database"}, "ground_state": {"method": "r²SCAN", "program": "dft", "energy_above_hull_meV_per_atom": 94, "magnetic_order": "antiferromagnetic"}, "notes_on_the_results": {"notes": ["By Löwdin's projections, In1's p orbital along the axis of Vzz holds 0.89 electrons, and the two across it 0.88 each on average; In2's p orbital along the axis of Vzz holds 0.92 electrons, and the two across it 0.83 each on average. These counts move charge from anions to cations, so they compare only between sites with like neighbours, and to about 0.03 electron. In our tests an imbalance of under 0.2 electron followed the gradient poorly.", "At Y1, Y2 and Y3, a coarser mesh of k-points may change the gradient by up to a quarter, or by 0.04 × 10²¹ V/m² where it is small.", "Where the asymmetry is near 1, Vzz's sign and axis say little.", "The remaining notes are on the crystal's structure and ground state.", "Another structure of this formula, one built by analogy in space group I4/mcm, lies 91 meV per atom below the crystal."]}, "run_times": {"this_property": ["r²SCAN single point with electric field gradients, 2 runs (16 atoms, spin-polarised): 26 s (240 k-points) and 1.8 min (384 k-points) on 16 vCPUs.", "r²SCAN single point (16 atoms, 240 k-points, spin-polarised): 56 s on 16 vCPUs (Intel Xeon).", "Together these used 50 vCPU-minutes."]}}